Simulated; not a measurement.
{"formula": "K2BaUF8", "space_group": "I-4m2", "property": "effective masses", "method": {"name": "r²SCAN+U without spin–orbit coupling or phonons, as the bare bands' conductivity masses, averaged over each edge's carriers at 300 K", "program": "The DFT code and BoltzTraP2 26.3.1"}, "notes": ["A carrier's mass is the harmonic mean over directions.", "The distance to the next band is the least at one k-point, among the states within 0.1 eV of the edge.", "The masses are averaged over magnetic domains.", "A density-of-states mass is that of one band with both spins which would hold as many carriers.", "The moments are held in their order, which a real crystal may have lost at 300 K. Another order, even of nearly the same energy, can halve or double a heavy mass.", "Values are capped at 50 mₑ. A heavier mass is only rough, and the interpolation's noise can make it far too light.", "These masses can depend strongly on the U, and with the same U two codes differed by a quarter in one of our tests. Real carriers in such a crystal may hop as small polarons, which are left out.", "In reality an actinide's 5f bands are much changed by spin–orbit coupling and by correlation, which are left out, so the figures for any edge that is made of them are only a rough guide.", "Coordinates of k are in the reciprocal axes of the conventional cell.", "The remaining notes are on the crystal's structure and ground state.", "The ground state's moments on uranium are the spins alone, without the orbital moments that spin–orbit coupling brings. The real moments on uranium, and their order, may be quite different, or they may vanish.", "In our tests on UO₂, CeO₂ and CeF₃, the gap in r²SCAN+U was about 1 to 3 eV too narrow (against the measured gaps in Chen and Kaltsoyannis, J. Phys. Chem. C 126, 11426, 2022; Lukens et al., Chemical Science, 2023; and Itoh et al., Journal of Luminescence, 2009).", "With spin–orbit coupling a gap in r²SCAN+U is usually too narrow, so it needn't be nearer the real one than the gap without.", "r²SCAN+U can choose the wrong magnetic order, or give one to a crystal that really has none."], "caution": "Some of these results are doubtful; see the notes after them.", "values": {"electron_mass_mₑ": "over 50", "electron_masses_by_direction_mₑ": {"in the ab plane": "over 50", "along c": "over 50"}, "electron_density_of_states_mass_mₑ": 32, "effective_density_of_conduction_states_at_300_K_per_cm3": 4.5e+21, "conduction_bottom_at": "zone-boundary point k = (0.5, 0, 0.5)", "distance_to_the_next_conduction_band_of_its_spin_eV": 0.0, "distance_to_the_conduction_bottom_of_the_other_spin_eV": 1.08, "hole_mass_mₑ": "over 50", "hole_masses_by_direction_mₑ": {"in the ab plane": "over 50", "along c": "over 50"}, "hole_density_of_states_mass_mₑ": 29, "effective_density_of_valence_states_at_300_K_per_cm3": 3.9e+21, "valence_top_at": "zone-boundary point k = (0.5, 0.5, 0)", "distance_to_the_next_valence_band_of_its_spin_eV": 0.04, "distance_to_the_valence_top_of_the_other_spin_eV": "over 3"}, "structure": {"cell": {"a": 6.005, "c": 11.784}, "sites": [["K", "2a", 0, 0, 0], ["K", "2c", 0, 0.5, 0.25], ["Ba", "2b", 0, 0, 0.5], ["U", "2d", 0, 0.5, 0.75], ["F", "16j", 0.219, 0.2763, 0.6364]], "relaxed_in": "r²SCAN+U (U = 1 eV on uranium)", "starting_structure": "a calculated one from the Alexandria database"}, "ground_state": {"method": "r²SCAN+U", "program": "dft", "energy_above_hull_meV_per_atom": 11, "magnetic_order": "ferromagnetic", "kind_of_order_is_decided_in_this_method": false}, "notes_on_the_results": {"notes": ["Electrons, whose edge lies at the zone-boundary point k = (0.5, 0, 0.5): 370 mₑ in the ab plane and 690 along c, with a harmonic mean of 440. Their density-of-states mass, that of one band with both spins which would hold as many carriers as all their valleys do, is 31.6 mₑ. At the edge's own wavevector, the next band of its spin lies 0.04 eV higher. Among the states within 0.1 eV of the edge, that vertical distance falls to zero. The other spin's edge lies about 1.08 eV higher.", "The valence band comes within 0.02 eV of its top at the zone-boundary point k = (0.5, 0, 0.5) too.", "Holes, whose edge lies at the zone-boundary point k = (0.5, 0.5, 0): 490 mₑ in the ab plane and 730 along c, with a harmonic mean of 550. Their band comes within 0.02 eV of that edge at the zone-boundary point k = (0.5, 0, 0.5), where the gap counts as direct. Their density-of-states mass, that of one band with both spins which would hold as many carriers as all their valleys do, is 29.1 mₑ. At the edge's own wavevector, the next band of its spin lies 0.05 eV lower. Among the states within 0.1 eV of the edge, that vertical distance falls to about 0.04 eV. The other spin's edge lies about 3.20 eV lower.", "The gap of these bands, 1.95 eV, is well under HSE06's, 3.46, so their edges may be other states than the real ones, or have other shapes.", "The remaining notes are on the crystal's structure and ground state.", "The magnetic order is undecided, since the lowest states are too close to rank with confidence.", "An order of the f orbitals strains the crystal by up to 0.9% and shifts atoms by up to 0.03 Å, which is averaged out in the structure that is given."], "on_the_method": {"known_error": "We have no test on magnets or on bands as narrow as its electrons' and holes', whose masses depend strongly on the functional and the U, and whose real carriers often hop as small polarons."}}, "run_times": {"this_property": ["r²SCAN+U single point with band energies, 5 runs (12 atoms, 200 k-points, spin-polarised): from 45 s (bands at 1 k-point) to 2.0 min (bands at 320 k-points) on 16 vCPUs (Intel Xeon), summing to 6.9 min.", "BoltzTraP2, band interpolation and Boltzmann transport (12 atoms, 4 bands, 72 irreducible k-points): 3 s on 4 vCPUs (Intel Xeon).", "Together these used 1.8 vCPU-hours."]}}